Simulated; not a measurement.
{"formula": "Fe5Pt4Au", "space_group": "P4/mmm", "property": "plasma frequency and Fermi velocity", "method": {"name": "r²SCAN", "program": "The DFT code and BoltzTraP2 26.3.1", "known_error": "In our tests on 28 metals, its plasma frequencies missed the measured ones by 13% in the median and were mostly too high, most of all in the magnets Fe and FeSn, at 1.7 and 2.6 times the measured."}, "notes": ["BoltzTraP2 interpolated the bands from 165 irreducible k-points. The sums over the Fermi surface are at 300 K, without spin–orbit coupling. The plasma frequency is Drude's, unscreened. All electrons are taken to have one mean free path λ, which isn't calculated. Correlations that make electrons heavier are left out.", "These are the figures of the magnetic order that is given, and can change much with that order.", "The remaining notes are on the crystal's structure and ground state.", "r²SCAN puts the magnetic metals Cr, Fe and Co too low in energy beside many of their compounds, so one that has been made can seem unstable, most of all where that element is among its competing phases.", "r²SCAN can give a metal moments that are too large, or that the real one lacks, and can choose the wrong order."], "caution": "The crystal's structure or ground state is in some doubt; see the notes after the results.", "structure": {"cell": {"a": 2.736, "c": 18.845}, "sites": [["Fe", "1a", 0, 0, 0], ["Fe", "2g", 0, 0, 0.1973], ["Fe", "2g", 0, 0, 0.3937], ["Pt", "2h", 0.5, 0.5, 0.0986], ["Pt", "2h", 0.5, 0.5, 0.296], ["Au", "1d", 0.5, 0.5, 0.5]], "relaxed_in": "r²SCAN", "starting_structure": "a calculated one from the Alexandria database"}, "values": {"plasma_frequency_eV": 6.5, "rms_fermi_velocity_1e5_m_per_s": 5.98, "resistivity_times_mean_free_path_1e-16_ohm_m2": 8.68, "lowest_plasma_frequency_eV": 5.88, "highest_plasma_frequency_eV": 6.79, "resistivity_times_mean_free_path_along_best_axis_1e-16_ohm_m2": 7.24, "resistivity_times_mean_free_path_along_worst_axis_1e-16_ohm_m2": 14.4, "spin_polarisation_of_current_percent": 45}, "ground_state": {"method": "r²SCAN", "program": "dft", "energy_above_hull_meV_per_atom": 28, "magnetic_order": "ferromagnetic", "kind_of_order_is_decided_in_this_method": false}, "notes_on_the_results": {"notes": ["The plasma frequency is 6.79 eV in the ab plane and 5.88 along c, with a root mean square of 6.50.", "The resistivity times λ is 7.24 × 10⁻¹⁶ Ω m² in the ab plane and 14.4 along c, with a harmonic mean of 8.68.", "The mean plasma frequency is 5.54 eV for the majority spin and 3.41 eV for the minority spin, which add in squares. In these sums the two spins have 0.13 and 0.51 states per eV and atom, with root-mean-square velocities of 11.3 and 3.51 × 10⁵ m/s. With one relaxation time, the current's spin polarisation is 45%, in favour of the majority spin.", "The remaining notes are on the crystal's structure and ground state.", "The magnetic order is undecided, since the lowest states are too close to rank with confidence."]}, "run_times": {"this_property": ["r²SCAN single point with band energies, 3 runs (10 atoms, 676 k-points, spin-polarised): from 22 s (bands at 77 k-points) to 44 s (bands at 320 k-points) on 16 vCPUs, summing to 94 s.", "BoltzTraP2, band interpolation and Boltzmann transport, 2 runs (10 atoms, 27 bands): 49 s (165 irreducible k-points) and 58 s (77 irreducible k-points) on 4 vCPUs (AMD EPYC).", "Together these used 32 vCPU-minutes."]}}